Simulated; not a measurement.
{"formula": "Gd3NCl6", "space_group": "P-1", "property": "phonon spectrum", "method": {"name": "harmonic phonons by finite displacements in r²SCAN", "program": "The DFT code for the forces and phonopy 4.13 for the interpolation, with our own scripts for the force constants and sums", "known_error": "In our tests of r²SCAN on magnetic insulators, mostly with a U, the highest optical frequency at Γ, without any longitudinal shift, was typically 1% from the measured one and at worst 35% (17 crystals), and the entropy, which lacks the spins' part, up to 22% too low (4)."}, "notes": ["The force constants are from frozen waves at 8 distinct wavevectors, on a superlattice that is at least 14 Å across.", "The LO–TO splitting is from Born charges and ε∞ found by perturbation theory with PBEsol, on the crystal as relaxed in PBEsol, so the longitudinal modes and the highest frequency are less sure than the rest.", "The sums over the modes are given whether or not the crystal survives to each temperature, and leave out anharmonicity, thermal expansion and the spins' part.", "An instability between the calculated wavevectors could be missed, as could a weak one to a uniform strain.", "The Debye temperature is that of a Debye spectrum with the same mean frequency, and can lie far from the usual one, which rests on the sound waves.", "The dispersion's lines are in the reciprocal axes of the conventional cell, and run from Γ up to the wave that doubles the primitive cell. A point with * is interpolated, which is least sure for the lowest branches, and can make a real mode imaginary. At ζ = 0 the longitudinal modes have their shift for that direction.", "Wavevectors q are in the reciprocal axes of the conventional cell.", "The remaining notes are on the crystal's structure and ground state.", "The gap of a halide in r²SCAN is typically 25 to 35% too narrow, by our tests.", "r²SCAN can choose the wrong magnetic order, or give one to a crystal that really has none."], "caution": "Some of these results are doubtful; see the notes after them.", "values": {"has_imaginary_modes": null, "highest_frequency_cm-1": 573, "optical_frequencies_at_gamma_cm-1": [44, 54, 56, 63, 63, 70, 72, 78, 80, 82, 90, 91, 98, 101, 104, 110, 112, 116, 117, 128, 128, 131, 132, 135, 142, 147, 150, 155, 160, 163, 164, 177, 182, 186, 188, 190, 191, 202, 205, 208, 212, 217, 221, 224, 234, 236, 242, 245, 245, 254, 260, 414, 466, 496, 506, 517, 565], "frequencies_at_zone_boundary_cm-1": {"q = (1/2, 0, 1/2)": [9, 42, 42, 48, 52, 58, 58, 65, 66, 75, 78, 80, 86, 93, 95, 99, 101, 105, 108, 110, 115, 116, 118, 120, 125, 135, 136, 146, 148, 155, 157, 164, 165, 168, 171, 180, 182, 190, 194, 198, 203, 209, 213, 216, 221, 222, 224, 233, 240, 245, 245, 253, 256, 269, 410, 493, 501, 506, 530, 570], "q = (1/2, 1/2, 0)": [22, 40, 50, 57, 62, 62, 64, 65, 71, 72, 76, 77, 79, 88, 91, 96, 102, 103, 106, 109, 114, 117, 118, 124, 130, 135, 140, 147, 150, 154, 154, 161, 163, 166, 171, 178, 181, 185, 191, 199, 204, 207, 211, 216, 224, 226, 228, 238, 239, 243, 253, 253, 260, 262, 412, 472, 506, 510, 540, 566], "q = (0, 0, 1/2)": [24, 29, 40, 43, 46, 48, 52, 69, 69, 70, 74, 83, 89, 90, 93, 99, 102, 105, 110, 111, 116, 117, 124, 128, 130, 134, 139, 146, 150, 152, 156, 162, 163, 171, 175, 178, 186, 189, 193, 200, 201, 207, 207, 213, 220, 223, 226, 231, 232, 243, 248, 254, 261, 267, 414, 469, 503, 504, 548, 566], "q = (1/2, 1/2, 1/2)": [26, 49, 50, 54, 55, 57, 60, 68, 70, 74, 75, 80, 83, 94, 97, 98, 99, 100, 106, 109, 114, 116, 116, 123, 128, 134, 137, 146, 154, 156, 159, 160, 167, 170, 173, 178, 180, 184, 185, 196, 204, 209, 210, 218, 223, 224, 229, 239, 240, 240, 250, 252, 260, 267, 412, 474, 504, 506, 546, 568], "q = (1/2, 0, 0)": [26, 37, 39, 44, 51, 52, 66, 66, 69, 78, 80, 81, 85, 90, 91, 96, 99, 105, 109, 110, 115, 116, 119, 121, 132, 134, 136, 142, 151, 152, 156, 158, 165, 170, 179, 180, 184, 186, 195, 195, 201, 212, 213, 218, 218, 222, 228, 231, 236, 248, 250, 255, 256, 264, 410, 482, 505, 511, 523, 569], "q = (0, 1/2, 0)": [32, 38, 40, 48, 57, 57, 62, 67, 70, 71, 76, 80, 90, 92, 97, 97, 103, 103, 106, 114, 116, 117, 125, 126, 128, 137, 140, 142, 150, 153, 160, 164, 164, 167, 167, 175, 178, 184, 193, 200, 201, 205, 211, 215, 220, 224, 229, 238, 240, 241, 248, 251, 262, 263, 411, 475, 498, 511, 551, 570], "q = (0, 1/2, 1/2)": [36, 41, 44, 46, 51, 59, 63, 65, 69, 70, 82, 83, 90, 93, 99, 100, 101, 106, 106, 110, 116, 117, 121, 123, 130, 134, 137, 143, 150, 156, 159, 161, 162, 168, 173, 176, 179, 182, 188, 199, 205, 208, 209, 214, 217, 224, 228, 230, 242, 245, 248, 252, 262, 270, 411, 475, 499, 502, 557, 573]}, "dispersion_cm-1": {"(ζ, 0, 0)": {"ζ = 0": [0, 0, 0, 47, 55, 56, 63, 67, 71, 72, 78, 80, 85, 90, 91, 98, 102, 104, 110, 112, 116, 117, 128, 129, 131, 132, 137, 142, 147, 150, 155, 162, 163, 170, 177, 184, 186, 189, 190, 193, 202, 208, 209, 217, 221, 224, 232, 234, 241, 244, 245, 254, 260, 267, 414, 484, 505, 506, 520, 565], "ζ = 1/4*": [23, 25, 38, 46, 53, 54, 59, 67, 70, 73, 76, 79, 85, 89, 93, 95, 101, 105, 109, 110, 114, 117, 123, 127, 133, 135, 138, 141, 148, 153, 154, 160, 163, 171, 176, 183, 185, 188, 194, 195, 201, 208, 212, 216, 219, 225, 231, 232, 237, 246, 250, 253, 258, 266, 412, 483, 505, 509, 521, 567], "ζ = 1/2": [26, 37, 39, 44, 51, 52, 66, 66, 69, 78, 80, 81, 85, 90, 91, 96, 99, 105, 109, 110, 115, 116, 119, 121, 132, 134, 136, 142, 151, 152, 156, 158, 165, 170, 179, 180, 184, 186, 195, 195, 201, 212, 213, 218, 218, 222, 228, 231, 236, 248, 250, 255, 256, 264, 410, 482, 505, 511, 523, 569]}, "(0, ζ, 0)": {"ζ = 0": [0, 0, 0, 47, 55, 56, 63, 65, 72, 73, 78, 82, 83, 90, 91, 98, 104, 107, 111, 112, 117, 126, 128, 128, 131, 132, 137, 142, 147, 150, 155, 161, 163, 170, 179, 183, 186, 188, 190, 199, 202, 208, 208, 217, 219, 222, 224, 234, 236, 242, 245, 254, 260, 264, 414, 473, 505, 506, 547, 565], "ζ = 1/4*": [21, 23, 39, 44, 56, 58, 63, 66, 70, 70, 76, 82, 86, 89, 93, 97, 103, 104, 108, 115, 119, 121, 126, 127, 130, 136, 137, 142, 148, 152, 159, 161, 165, 168, 175, 177, 182, 186, 194, 199, 202, 204, 209, 215, 222, 223, 226, 236, 237, 244, 245, 253, 260, 264, 412, 474, 500, 510, 548, 568], "ζ = 1/2": [32, 38, 40, 48, 57, 57, 62, 67, 70, 71, 76, 80, 90, 92, 97, 97, 103, 103, 106, 114, 116, 117, 125, 126, 128, 137, 140, 142, 150, 153, 160, 164, 164, 167, 167, 175, 178, 184, 193, 200, 201, 205, 211, 215, 220, 224, 229, 238, 240, 241, 248, 251, 262, 263, 411, 475, 498, 511, 551, 570]}, "(0, 0, ζ)": {"ζ = 0": [0, 0, 0, 45, 54, 56, 63, 63, 70, 72, 78, 80, 85, 90, 91, 98, 101, 107, 112, 115, 117, 117, 128, 129, 131, 132, 137, 143, 150, 153, 155, 163, 163, 168, 179, 182, 186, 188, 190, 192, 202, 208, 210, 214, 217, 223, 224, 234, 239, 242, 245, 253, 260, 264, 414, 470, 502, 506, 542, 565], "ζ = 1/4*": [16, 18, 28, 45, 50, 52, 58, 64, 69, 74, 76, 81, 87, 90, 93, 98, 101, 106, 111, 112, 117, 118, 125, 129, 130, 134, 138, 144, 150, 153, 156, 162, 163, 170, 177, 180, 187, 188, 192, 195, 202, 207, 210, 213, 219, 224, 226, 230, 238, 243, 246, 254, 260, 266, 414, 469, 503, 505, 545, 565], "ζ = 1/2": [24, 29, 40, 43, 46, 48, 52, 69, 69, 70, 74, 83, 89, 90, 93, 99, 102, 105, 110, 111, 116, 117, 124, 128, 130, 134, 139, 146, 150, 152, 156, 162, 163, 171, 175, 178, 186, 189, 193, 200, 201, 207, 207, 213, 220, 223, 226, 231, 232, 243, 248, 254, 261, 267, 414, 469, 503, 504, 548, 566]}}, "density_of_states": {"bin_width_cm-1": 40, "percent_of_modes": [4, 15, 18, 15, 14, 15, 9, 0, 0, 0, 2, 1, 4, 2, 2]}, "mean_frequency_cm-1": 180, "mean_frequency_by_element_cm-1": {"Gd": 114, "N": 484, "Cl": 163}, "debye_temperature_of_the_mean_frequency_K": 346, "widest_gap_cm-1": 140, "branch_groups": [{"branches": 54, "range_cm-1": [0, 270], "kinetic_energy_percent": {"Cl": 66, "Gd": 33}}, {"branches": 1, "range_cm-1": [410, 414], "kinetic_energy_percent": {"N": 97}}, {"branches": 4, "range_cm-1": [466, 558], "kinetic_energy_percent": {"N": 94}}, {"branches": 1, "range_cm-1": [565, 573], "kinetic_energy_percent": {"N": 97}}], "zero_point_energy_meV_per_atom": 33.6, "vibrational_free_energy_meV_per_atom": {"50 K": 33, "100 K": 28, "200 K": 7, "298 K": -24, "600 K": -162, "1000 K": -404}, "vibrational_entropy_J_per_K_mol_atoms": {"50 K": 4.8, "100 K": 13.1, "200 K": 26.1, "298 K": 34.9, "600 K": 51.5, "1000 K": 64.1}, "isochoric_heat_capacity_J_per_K_mol_atoms": {"50 K": 8.2, "100 K": 15.7, "200 K": 21.2, "298 K": 23.0, "600 K": 24.4, "1000 K": 24.7}, "isochoric_specific_heat_at_298_K_J_per_g_K": 0.329, "mean_on_site_force_constant_N_per_m": {"Gd": 160, "N": 200, "Cl": 65}, "rms_displacement_along_one_axis_at_298_K_Å": null, "rms_displacement_along_one_axis_at_0_K_Å": null, "rms_displacement_by_axis_at_298_K_Å": null}, "structure": {"cell": {"a": 7.13, "b": 8.183, "c": 9.791, "alpha": 75.6, "beta": 70.98, "gamma": 65.33}, "sites": [["Gd", "2i", 0.2597, 0.0829, 0.1254], ["Gd", "2i", 0.2822, 0.0676, 0.7232], ["Gd", "2i", 0.4108, 0.4114, 0.8152], ["N", "2i", 0.408, 0.1308, 0.8789], ["Cl", "1a", 0, 0, 0], ["Cl", "1c", 0, 0.5, 0], ["Cl", "2i", 0.1653, 0.7618, 0.2886], ["Cl", "2i", 0.1764, 0.7795, 0.7042], ["Cl", "2i", 0.2859, 0.3938, 0.5916], ["Cl", "2i", 0.3017, 0.0818, 0.4096], ["Cl", "2i", 0.4685, 0.3217, 0.1044]], "relaxed_in": "r²SCAN", "starting_structure": "a calculated one from the Materials Project"}, "ground_state": {"method": "r²SCAN", "program": "dft", "energy_above_hull_meV_per_atom": 0, "magnetic_order": "antiferromagnetic", "kind_of_order_is_decided_in_this_method": false}, "notes_on_the_results": {"notes": ["The mode of 9 cm⁻¹ at q = (1/2, 0, 1/2) is within the calculation's noise of zero, and so might be imaginary.", "The optical frequencies at Γ are without the shift of the longitudinal modes, which takes none above the highest.", "The zone's boundary is listed only where a wave doubles the cell. The softest mode there has 76% of its kinetic energy on Cl and 24% on Gd. Cl moves furthest.", "A mode at Γ or on the zone's boundary is too soft, beside the calculation's noise, to be sure of its frequency or that it's real, so the displacements are unsettled and may be far off, and the sums at 50 to 200 K are less sure than the rest.", "The forces are those of its calculated antiferromagnetic order at 0 K.", "The remaining notes are on the crystal's structure and ground state.", "The magnetic order is undecided, since the lowest states are too close to rank with confidence."]}, "run_times": {"this_property": ["r²SCAN single point, 288 runs (spin-polarised): from 21 s (20 atoms, 32 k-points) to 79 s (40 atoms, 16 k-points) on 16 vCPUs (AMD EPYC), summing to 4.0 h.", "PBEsol single point (20 atoms, 24 k-points, spin-polarised): 38 s on 4 vCPUs (AMD EPYC).", "PBEsol single point (20 atoms, 90 k-points, spin-polarised): 42 s on 16 vCPUs (AMD EPYC).", "PBEsol relaxation (20 atoms, 24 k-points, spin-polarised, 7 steps): 33 s on 16 vCPUs (AMD EPYC).", "PBEsol single point with band energies, 2 runs (20 atoms, 90 k-points, spin-polarised): 75 s (bands at 32 k-points) and 83 s (bands at 92 k-points) on 16 vCPUs (AMD EPYC).", "PBEsol DFPT permittivity and Born charges with their ground state (20 atoms, 48 k-points, further k-points of its own for the field's response, spin-polarised): 3.5 min on 16 vCPUs (AMD EPYC).", "phonopy, phonon spectrum and thermal properties from given force constants (20 atoms): 9 s on 4 vCPUs (AMD EPYC).", "phonopy, phonon density of states from given force constants (20 atoms): 4 s on 4 vCPUs (AMD EPYC).", "phonopy, phonon dispersion from given force constants (20 atoms): 1 s on 4 vCPUs (AMD EPYC).", "Together these used 66 vCPU-hours."]}}